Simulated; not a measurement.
{"formula": "LiPrSn", "space_group": "P6_3mc", "property": "relaxed structure and formation energy", "method": {"name": "r²SCAN", "program": "our DFT code", "known_error": "On compounds of trivalent lanthanides with 4f in the core in our tests, it missed measured volumes by 1.5% and five formation enthalpies by 0.1 eV per atom on average. Its competing phases and elements may have used any of our builds. Put on one zero, their energies agreed within 0.13 meV per atom in nine of ten, but about one magnetic run in fifty ended in another state."}, "notes": ["A learned potential took the relaxation's first steps, and DFT finished it. No distortion of lower symmetry was looked for, except any that an order of spins or orbitals brings, so the crystal may be unstable against one.", "The values with spin–orbit coupling rest on a further run, with no atom moved. All the others leave it out. The coupling's change in the states at the Fermi level is from a coarse mesh of k-points, which in our tests left it up to 0.06 per eV per atom off.", "The hull is built from a list of measured and predicted phases of these elements, in the same method. Most of those were relaxed by a learned potential and then loosely by DFT, which in a few left the potential's cell as it was.", "A label such as Li1 counts that element's sites, in the structure's order.", "Pr is calculated as trivalent, with its 4f electrons held in the core, so their moment and levels are left out. Its PAW file is pslibrary's, regenerated with an added f projector that was set by agreement with VASP.", "Holding 4f in the core leaves false steps in formation energy from one lanthanide to the next. The energy above the hull mostly cancels these steps. r²SCAN puts grey tin, the reference for Sn, about 0.1 eV per atom too far below white tin, the metal (against the real difference in Mehl et al., arXiv:2010.07168). So a metal's formation energy can be about 0.1 eV too high for each Sn atom, as our fit to measured intermetallics also finds, with a wide scatter. That changes its energy above the hull only where elemental Sn is a competing phase. A frozen 4f shell overstates the lanthanides' contraction.", "Its values with spin–orbit coupling are our DFT code's without it, plus the changes that VASP finds in r²SCAN, since our DFT code can't add it with our PAW files that hold 4f electrons in the core."], "caution": "Some of these results are doubtful; see the notes after them.", "values": {"formation_energy_eV_per_atom": -0.771, "energy_above_hull_meV_per_atom": 0, "band_gap_eV": 0.0, "states_at_fermi_level_per_eV_per_atom": 0.19, "unenhanced_sommerfeld_coefficient_mJ_per_K2_per_mol_of_atoms": 0.44, "density_g_per_cm3": 5.72, "volume_Å3_per_atom": 25.81, "magnetic_order_without_4f_moments": "none", "formation_energy_with_spin_orbit_eV_per_atom": -0.77, "band_gap_with_spin_orbit_eV": 0.0, "states_at_fermi_level_with_spin_orbit_per_eV_per_atom": 0.19, "dimensions_of_bonding": 3, "is_polar": true, "nearest_neighbours_Å": {"Li–Sn": 2.76, "Li–Pr": 3.24}, "neighbours": {"Li1": "4 Sn (3 at 2.79 and 1 at 3.25 Å) and 6 Pr (3 at 3.26 and 3 at 3.58 Å)", "Li2": "4 Sn (1 at 2.76, 2 at 2.79 and 1 at 3.50 Å) and 6 Pr at 3.24 to 3.54 Å", "Pr1": "6 Li (3 at 3.24 and 3 at 3.54 Å), 6 Sn (3 at 3.30 and 3 at 3.47 Å) and 2 Pr at 3.91 Å", "Pr2": "6 Li at 3.26 to 3.58 Å, 6 Sn at 3.33 to 3.45 Å and 2 Pr at 3.93 Å", "Sn1": "4 Li (3 at 2.76 and 1 at 3.25 Å) and 6 Pr (3 at 3.33 and 3 at 3.45 Å)", "Sn2": "4 Li (3 at 2.79 and 1 at 3.50 Å) and 6 Pr at 3.30 to 3.47 Å"}, "lowest_mixture_of_other_formulas": [{"formula": "Li4Pr3Sn4", "space_group": "Immm", "share_of_atoms": 0.524, "formation_energy_eV_per_atom": -0.747, "structure_is_by_analogy": true}, {"formula": "Li2PrSn", "space_group": "Fm-3m", "share_of_atoms": 0.286, "formation_energy_eV_per_atom": -0.535, "structure_is_by_analogy": true}, {"formula": "Pr5Sn3", "space_group": "I4/mcm", "share_of_atoms": 0.191, "formation_energy_eV_per_atom": -0.809, "structure_is_from": "the Materials Project"}], "energy_above_that_mixture_meV_per_atom": -72}, "structure": {"cell": {"a": 9.56, "c": 7.826}, "sites": [["Li", "2b", "1/3", "2/3", 0], ["Li", "6c", 0.1667, 0.8333, 0.3947], ["Pr", "2a", 0, 0, 0.1788], ["Pr", "6c", 0.4898, 0.5102, 0.6837], ["Sn", "2b", "1/3", "2/3", 0.4157], ["Sn", "6c", 0.1667, 0.8333, 0.9476]], "relaxed_in": "r²SCAN", "before_relaxation": {"source": "a calculated one from the Materials Project", "space_group": "P6_3mc", "cell": {"a": 9.598, "c": 7.764}, "sites": [["Li", "2b", "1/3", "2/3", 0], ["Li", "6c", 0.1663, 0.8337, 0.3722], ["Pr", "2a", 0, 0, 0.1577], ["Pr", "6c", 0.4871, 0.5129, 0.6647], ["Sn", "2b", "1/3", "2/3", 0.39], ["Sn", "6c", 0.167, 0.833, 0.9315]]}}, "notes_on_the_results": {"notes": ["The states at the Fermi level are averaged over about 0.1 eV. Its bands overlap so little that this average may be what gives it most of them, so they and the Sommerfeld coefficient are only rough.", "The formation energy is relative to bcc Li, double hcp Pr and grey Sn.", "Only estimates put some other structures of this formula higher, so one may still be lower. They rest partly on a stored DFT result in VASP's r²SCAN, shifted by a fit to the scale of our DFT code's r²SCAN, and partly on a structure that a learned potential relaxed, and DFT didn't.", "No lower state came from starting with parallel spins.", "It has no gap, as the valence and conduction bands overlap, by at least 0.18 eV.", "In VASP's r²SCAN it has no gap with spin–orbit coupling, as the valence and conduction bands overlap by at least 0.16 eV. Without it there is none, as they overlap by at least 0.18 eV. The two overlaps come from different k-points, so a change in them needn't all be the coupling's.", "Its bands, in r²SCAN, touch or overlap only slightly, and that functional can close a real gap."]}, "run_times": {"relaxation_and_ground_state": ["The learned potential PET-OMat, first guess at the structure, which DFT may not use (24 atoms): 11 s on 4 vCPUs (AMD EPYC).", "Our DFT code, r²SCAN single point, 2 runs (24 atoms): 27 s (80 k-points, light settings) and 70 s (3×3×3 k-mesh, spin-polarised) on 4 vCPUs (AMD EPYC).", "Our DFT code, r²SCAN single point, 3 runs (24 atoms): from 17 s to 21 s (both of those: 80 k-points, spin-polarised, light settings) on 16 vCPUs (AMD EPYC), summing to 56 s.", "Our DFT code, r²SCAN relaxation (24 atoms, 80 k-points, 5 steps): 24 s on 16 vCPUs (AMD EPYC).", "Our DFT code, r²SCAN single point with band energies, 4 runs (24 atoms, 80 k-points): from 22 s (bands at 25 k-points) to 72 s (bands at 139 k-points) on 16 vCPUs (AMD EPYC), summing to 2.6 min."]}}